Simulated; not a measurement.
{"formula": "LaCuO2", "space_group": "P6_3/mmc", "property": "Seebeck coefficient against doping and temperature", "of": {"carriers": "holes"}, "method": {"name": "Boltzmann equation at a constant relaxation time, on r²SCAN's bands with spin–orbit coupling", "program": "The DFT code and BoltzTraP2 26.3.1", "known_error": "In our only tests with gaps over 1 eV in r²SCAN, on three oxides and TiCoSb, whose gaps reach 2.2 eV, it fell short of all 14 measured coefficients, typically by a third. Our checks add no k-points between the lines that a note describes, so a value can occasionally be off by several times what they show, above all where many bands cross near an edge, as in a supercell."}, "notes": ["Each mass is that of one parabolic band with as many holes and the same conductivity or Seebeck coefficient.", "The values without an axis are for grains of all orientations side by side.", "While one sign of carrier conducts, the coefficient depends on how the relaxation time changes with energy, and not on its length. The second set of values has scattering in proportion to the density of states, which in doped crystals missed measurements by more, nearly always falling short, and sometimes had the wrong sign.", "Doping only moves the Fermi level in the static crystal's bands, which is crude at 10²¹ per cm³. Phonon drag and polarons are left out, and whether the crystal can be so doped or so heated isn't calculated.", "The remaining notes are on the crystal's structure and ground state.", "r²SCAN binds monovalent Cu in oxides too weakly against divalent Cu and the metal, by about 0.1 eV for each Cu atom in our test against measurement. So it makes Cu₂O unstable against CuO and Cu, though the real one is stable.", "r²SCAN puts Cu's and Ag's filled d levels too high, so such a compound's gap is typically 0.8 to 1.5 eV too narrow, and can close."], "caution": "Some of these results are doubtful; see the notes after them.", "values": {"net_doping_per_cm3": [1e+18, 1e+19, 1e+20, 1e+21], "seebeck_coefficient_microvolt_per_K": {"300 K": [797, 599, 404, 223], "600 K": [882, 684, 486, 289], "900 K": [916, 717, 519, 321]}, "seebeck_coefficient_with_scattering_by_density_of_states_microvolt_per_K": {"300 K": [655, 457, 263, 107], "600 K": [803, 605, 408, 221], "900 K": [873, 675, 477, 283]}, "seebeck_coefficient_by_axis_microvolt_per_K": {"a": {"300 K": [807, 609, 413, 230], "600 K": [894, 696, 497, 301], "900 K": [933, 735, 537, 339]}, "c": {"300 K": [794, 596, 400, 220], "600 K": [878, 680, 482, 285], "900 K": [909, 711, 512, 314]}}, "conductivity_over_relaxation_time_1e18_per_ohm_m_s": {"300 K": [0.0079, 0.079, 0.78, 7.2], "600 K": [0.0055, 0.055, 0.55, 5.4], "900 K": [0.0044, 0.044, 0.44, 4.3]}, "conductivity_over_relaxation_time_by_axis_1e18_per_ohm_m_s": {"a": {"300 K": [0.0029, 0.029, 0.28, 2.7], "600 K": [0.0022, 0.022, 0.22, 2.1], "900 K": [0.0018, 0.018, 0.18, 1.8]}, "c": {"300 K": [0.018, 0.18, 1.8, 16], "600 K": [0.012, 0.12, 1.2, 12], "900 K": [0.0095, 0.095, 0.94, 9.2]}}, "fermi_level_below_the_valence_band_top_eV": {"300 K": [-0.16, -0.1, -0.04, 0.03], "600 K": [-0.4, -0.28, -0.16, -0.04], "900 K": [-0.66, -0.48, -0.3, -0.12]}, "conductivity_mass_in_electron_masses": {"300 K": [3.6, 3.6, 3.6, 3.9], "600 K": [5.1, 5.1, 5.1, 5.3], "900 K": [6.4, 6.4, 6.4, 6.6]}, "seebeck_mass_in_electron_masses": {"300 K": [11, 11, 11, 12], "600 K": [10, 10, 10, 10], "900 K": [8.8, 8.8, 8.8, 8.6]}, "highest_power_factor_over_relaxation_time_1e10_W_per_m_K2_s": {"300 K": 36, "600 K": 45, "900 K": 44}, "doping_at_that_power_factor_per_cm3": {"300 K": 1e+21, "600 K": 1e+21, "900 K": 1e+21}, "seebeck_coefficient_at_that_power_factor_microvolt_per_K": {"300 K": 223, "600 K": 289, "900 K": 321}, "gap_of_these_bands_eV": 2.69}, "structure": {"cell": {"a": 3.851, "c": 11.267}, "sites": [["La", "2a", 0, 0, 0], ["Cu", "2c", "1/3", "2/3", 0.25], ["O", "4f", "1/3", "2/3", 0.0907]], "relaxed_in": "r²SCAN", "starting_structure": "a calculated one from the Open Quantum Materials Database"}, "ground_state": {"method": "r²SCAN", "program": "dft", "energy_above_hull_meV_per_atom": 19, "magnetic_order": "none"}, "notes_on_the_results": {"notes": ["The bands have a gap of 2.69 eV, against a gap of 2.75 eV without spin–orbit coupling. r²SCAN puts empty f bands too low and filled ones too high, so these results would be unreliable if the narrow f bands of La lay near a band edge, which this calculation doesn't tell.", "Within 0.3 eV of their top, the valence bands have maxima at Γ (one valley), at K (2 valleys, 0.04 eV lower), at M (3 valleys, 0.07 eV lower), at Γ (one valley, 0.11 eV lower) and further off at other points. Valleys with a barrier of under 15 meV between them count as one. Where two bands cross, the interpolation can make the crossing look like a valley.", "The sums count the calculated bands' states within 1.2 eV of the band edges, with BoltzTraP2's limit on the Fermi function's argument (fd._FD_XMAX) set to 60. For the second set, our script finds the mean squared velocity at each energy in bins of 0.005 meV, on up to eight randomly shifted k-meshes.", "BoltzTraP2 interpolated the bands from 324 k-points that symmetry leaves distinct, and misses further points near the edges by about 1 meV. The crystal's lattice planes lie up to 11.3 Å apart, so each k-point near a band edge was put on a line of 16 across the zone, at right angles to those planes. As a check, the sums were repeated with lines of half as many, and with a Fourier series that is smoother from one line to the next, each time with other random shifts. That changes the given tables of Seebeck coefficients and conductivities by 4% or less, with a coefficient's size taken as at least 86 μV/K and at most 500.", "The highest power factor is sought among the dopings of 10¹⁷ to 10²¹ per cm³ that give the coefficient the carriers' own sign, and leave the Fermi level within 0.5 eV of the gap. At 300, 600 and 900 K it is still rising at one of those limits."]}, "run_times": {"this_property": ["r²SCAN+SOC single point with band energies, 2 runs (8 atoms, 72 k-points): 9 s (bands at 42 k-points) and 20 s (bands at 139 k-points) on 16 vCPUs (AMD EPYC).", "r²SCAN+SOC single point with band energies (8 atoms, 72 k-points, bands at 181 k-points): 2.3 min on 4 vCPUs (Intel Xeon).", "BoltzTraP2, band interpolation and Boltzmann transport, 3 runs (8 atoms, 10 bands): from 29 s (180 irreducible k-points) to 33 s (324 irreducible k-points) on 4 vCPUs (AMD EPYC), summing to 91 s.", "BoltzTraP2, band interpolation and search for valleys (8 atoms, 10 bands, 149 irreducible k-points): 3 s on 4 vCPUs (AMD EPYC).", "Together these used 23 vCPU-minutes."]}}